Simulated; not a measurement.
{"formula": "Hf4VZn3", "space_group": "P4/mmm", "property": "altermagnetism and spin splitting", "method": {"name": "r²SCAN", "program": "dft", "known_error": "Its classing of a given order agreed with a second analysis for all 137 antiferromagnets in our tests, so it is as sure as the calculated order and structure."}, "notes": ["In the calculated order, spins are opposed in all of the V–V pairs at 3.30 Å and in none at 4.67 Å. The real crystal's pattern can be another.", "The values leave out spin–orbit coupling.", "The remaining notes are on the crystal's structure and ground state.", "r²SCAN can give a metal moments that are too large, or that the real one lacks, and can choose the wrong order."], "values": {"is_altermagnet": false, "largest_spin_moment_within_a_sphere_μB": 2.21}, "structure": {"cell": {"a": 3.3, "c": 13.185}, "sites": [["Hf", "2g", 0, 0, 0.1272], ["Hf", "2g", 0, 0, 0.3764], ["V", "1c", 0.5, 0.5, 0], ["Zn", "1d", 0.5, 0.5, 0.5], ["Zn", "2h", 0.5, 0.5, 0.2522]], "relaxed_in": "r²SCAN", "starting_structure": "a calculated one from the Alexandria database"}, "ground_state": {"method": "r²SCAN", "program": "dft", "energy_above_hull_meV_per_atom": 0, "magnetic_order": "antiferromagnetic"}, "notes_on_the_results": {"notes": ["It isn't an altermagnet, since a translation takes one spin's atoms to the other's, which makes the two spins' bands the same at every k-point. None of the orders that were searched is one."]}}